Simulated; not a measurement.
{"formula": "Nb3Si2", "space_group": "P4/mbm", "property": "surface energy and work function", "of": {"face": "(1 0 0)", "terminations": ["Nb, with Si at 0.86 Å beneath it as cut", "Si, with Nb at 0.30 Å beneath it as cut"]}, "method": {"name": "r²SCAN on a slab", "program": "dft", "known_error": "In our r²SCAN tests, work functions were 0.2 eV too low on average and up to 0.7 (37 faces of 16 crystals), and five elements' mean surface energies within 21% of measurement; compounds' are untested."}, "notes": ["The surface stress is rough: in our test on one face of a metal, it went from 0.8 to 1.9 N/m with the mesh and the thickness.", "The cut breaks 29.7 Nb–Nb (3.05 to 3.53 Å), 25.4 Nb–Si (2.65 to 2.68 Å) and 4.2 Si–Si (2.42 Å) bonds per nm², for the two new faces together.", "The slab's two sides differ, so its energy and stress are their means, and any pair of numbers is in the order of the terminations.", "The slab is bare and stoichiometric. A learned potential (PET-OMat) chose its cut and starting positions, from which r²SCAN relaxed it, with its middle held. A reconstruction may have been missed, and no other thickness was tried."], "values": {"mean_surface_energy_J_per_m2": 2.41, "work_function_eV": [3.33, 4.35], "mean_tensile_surface_stress_averaged_over_directions_N_per_m": 2.4, "outer_atoms_move_out_from_slab_middle_A": [{"Nb": -0.18}, {"Si": 0.04}]}, "structure": {"cell": {"a": 6.732, "c": 3.503}, "sites": [["Nb", "2a", 0, 0, 0], ["Nb", "4h", 0.1718, 0.6718, 0.5], ["Si", "4g", 0.3729, 0.8729, 0]], "relaxed_in": "r²SCAN", "starting_structure": "a calculated one from the Materials Project", "slab": {"atoms": 20, "thickness_A": 13.5, "surface_cell": {"a": 3.5, "b": 6.73, "gamma": 90.0}}}, "ground_state": {"method": "r²SCAN", "program": "dft", "energy_above_hull_meV_per_atom": 16, "magnetic_order": "none"}, "notes_on_the_results": {"notes": ["Another cut of this face gives 2.39 J/m²."]}, "run_times": {"this_property": ["The learned potential PET-OMat, screening and relaxations of candidate slabs, 4 runs (at most 112 atoms): from 28 s (1 face) to 2.8 min (11 faces) on 16 vCPUs, summing to 4.8 min.", "r²SCAN relaxation in a fixed cell, 6 runs (cell with vacuum): from 90 s (20 atoms, 66 k-points, 5 steps) to 5.8 min (60 atoms, 24 k-points, 5 steps) on 16 vCPUs, summing to 16 min.", "r²SCAN single point, 11 runs: from 8 s (10 atoms, 1,440 k-points) to 2.0 min (60 atoms, 48 k-points, cell with vacuum) on 16 vCPUs, summing to 7.7 min.", "Together these used 7.5 vCPU-hours.", "These runs were for 6 cuts of its faces together."]}}